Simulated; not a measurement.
{"formula": "NaTl2TiBr6", "space_group": "P-1", "property": "magnetic ground state among collinear orders", "method": {"name": "r²SCAN+U+rVV10 (U = 1.4 eV on Ti)", "program": "dft", "known_error": "On oxides and halides with a U in our tests, it told rightly whether a magnet has a net moment or is an antiferromagnet in 158 of 184, missed measured ordered moments by 0.3 μB on average, and gave an order to 10 of 11 that really have none. Its competing phases and elements may have used any of our builds. Put on one zero, their energies agreed within 0.13 meV per atom in nine of ten, but about one magnetic run in fifty ended in another state."}, "notes": ["The moments are spins alone, and a site's is that within a sphere whose radius is about 0.4 of its atom's shortest bond.", "The values with spin–orbit coupling rest on a further run, with no atom moved and the spins started along c. All the others leave it out.", "In our tests on five chlorides and bromides, the gap in r²SCAN with a U was up to 1.5 eV too narrow.", "A U can give moments to a compound with one d electron that really has none, as it does the metal SrVO₃, and VO₂, whose ions really pair.", "With a U, an order of the d orbitals can distort a crystal far more than it really does."], "caution": "Some of these results are doubtful; see the notes after them.", "structure": {"cell": {"a": 7.363, "b": 7.441, "c": 7.498, "alpha": 119.47, "beta": 90.85, "gamma": 117.45}, "sites": [["Na", "1a", 0, 0, 0], ["Tl", "2i", 0.2646, 0.5069, 0.7389], ["Ti", "1f", 0.5, 0, 0.5], ["Br", "2i", 0.1814, 0.9546, 0.3001], ["Br", "2i", 0.2905, 0.5235, 0.3011], ["Br", "2i", 0.3327, 0.0236, 0.8068]], "relaxed_in": "r²SCAN+U+rVV10 (U = 1.4 eV on Ti)", "starting_structure": "a calculated one from the Alexandria database"}, "values": {"magnetic_order": "ferromagnetic", "kind_of_order_is_decided_in_this_method": false, "net_moment_μB_per_formula_unit": 1.0, "magnetisation_T": 0.039, "site_moments_μB": {"Ti": 0.88}, "with_spin_orbit": {"sizes_of_spin_moments_μB": {"Ti": 0.88}, "net_spin_moment_μB_per_formula_unit": 1.0}, "without_it_on_the_same_k_points": {"sizes_of_spin_moments_μB": {"Ti": 0.88}, "net_spin_moment_μB_per_formula_unit": 1.0}, "list_of_orders": [{"order": "spins opposed in all of the Ti–Ti pairs at 7.36 Å, all at 7.44 Å and none at 7.50 Å", "energy_meV_per_magnetic_atom": -0.2}, {"order": "spins opposed in none of the Ti–Ti pairs at 7.36 Å, none at 7.44 Å and all at 7.50 Å", "energy_meV_per_magnetic_atom": -0.2}, {"order": "spins opposed in none of the Ti–Ti pairs at 7.36 Å, all at 7.44 Å and none at 7.50 Å", "energy_meV_per_magnetic_atom": -0.2}, {"order": "spins opposed in all of the Ti–Ti pairs at 7.36 Å, none at 7.44 Å and all at 7.50 Å", "energy_meV_per_magnetic_atom": -0.2}, {"order": "parallel spins", "energy_meV_per_magnetic_atom": 0}]}, "ground_state": {"method": "r²SCAN+U+rVV10", "program": "dft", "energy_above_hull_meV_per_atom": 3}, "notes_on_the_results": {"notes": ["By their coarse meshes of k-points, the list's energies can be several meV off.", "The crystal's relaxation began in space group R3 with 10 atoms in the primitive cell, and didn't keep that symmetry.", "The magnetic order is undecided, since the lowest states are too close to rank with confidence. One of them has opposed spins and no net moment, and the values are for another. The spins lie 7.4 Å or more apart and hardly couple, so they would be paramagnetic at all but the lowest temperatures.", "No state is clearly lower than this one, of those found from nine collinear starts. The list's distances and energies, per Ti, are from rougher runs with fewer k-points, on the structure relaxed from parallel spins. With the two compared states relaxed and with the full k-points, the best other state lies 0.2 meV per Ti lower. That is so slight that parallel spins are shown by convention. The gap depends on the order: in r²SCAN+U+rVV10 and on the same k-points, another state, with opposed spins and no net moment, has a gap that is 0.13 eV wider. In the rougher runs, an opposed order at −0.1 meV per Ti has a gap in r²SCAN+U+rVV10 that is 0.21 eV wider than parallel spins'. The list leaves out further states, from −0.1 up.", "The electrons with a U may settle in several states, and this is the lowest that a search found in this cell. The orbitals with a U have less symmetry than the starting structure, and the atoms were free to follow."]}}